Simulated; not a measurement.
{"formula": "Fe3RhSb8", "space_group": "P2/m", "property": "relaxed structure and formation energy", "method": {"name": "r²SCAN", "program": "dft", "known_error": "On magnetic metals in our tests, it missed measured formation enthalpies by 0.08 eV per atom and volumes by 2% on average. Its competing phases and elements may have used any of our builds. Put on one zero, their energies agreed within 0.13 meV per atom in nine of ten, but about one magnetic run in fifty ended in another state."}, "notes": ["A learned potential took the relaxation's first steps, and DFT finished it. No distortion of lower symmetry was looked for, except any that an order of spins or orbitals brings, so the crystal may be unstable against one.", "The values with spin–orbit coupling rest on a further run, with no atom moved and the spins started along c. All the others leave it out.", "The hull is built from a list of measured and predicted phases of these elements, in the same method. Most of those were relaxed by a learned potential and then loosely by DFT, which in a few left the potential's cell as it was.", "In our tests the cohesive energies of 22 transition metals missed by 0.4 eV per atom on average, and a compound carries its elements' errors in proportion.", "The states at the Fermi level are averaged over about 0.1 eV.", "A label such as Fe1 counts that element's sites, in the structure's order.", "The formation energy is relative to ferromagnetic bcc Fe, fcc Rh and rhombohedral Sb.", "Our list of phases has no other structure of this formula, so none was compared.", "r²SCAN puts the magnetic metals Cr, Fe and Co too low in energy beside many of their compounds, so one that has been made can seem unstable, most of all where that element is among its competing phases. In our tests, the formation energies of CoSb, Co₂P, Zr₂Co, HfCo₂, FeGe, FeSi and Cr₃Si lay about 0.1 to 0.2 eV per atom above measured ones, but those of Pt's alloys with Cr or Fe (CrPt₃, FePt, FePt₃ and Fe₃Pt) lay about as far below.", "r²SCAN can give a metal moments that are too large, or that the real one lacks, and can choose the wrong order."], "caution": "Some of these results are doubtful; see the notes after them.", "structure": {"cell": {"a": 5.69, "b": 3.439, "c": 13.112, "beta": 89.93}, "sites": [["Fe", "1a", 0, 0, 0], ["Fe", "2n", 0.5008, 0.5, 0.7514], ["Rh", "1c", 0, 0, 0.5], ["Sb", "2m", 0.1991, 0, 0.6825], ["Sb", "2m", 0.1978, 0, 0.1781], ["Sb", "2n", 0.3032, 0.5, 0.9297], ["Sb", "2n", 0.3107, 0.5, 0.4276]], "relaxed_in": "r²SCAN", "before_relaxation": {"source": "a calculated one, made by putting other elements into a structure from the Materials Project or the Crystallography Open Database and relaxing it with the learned potential PET-OMat", "space_group": "P2/m", "cell": {"a": 5.819, "b": 3.302, "c": 13.029, "beta": 90.13}, "sites": [["Fe", "1a", 0, 0, 0], ["Fe", "2n", 0.4985, 0.5, 0.7527], ["Rh", "1c", 0, 0, 0.5], ["Sb", "2m", 0.1969, 0, 0.6853], ["Sb", "2m", 0.2008, 0, 0.1754], ["Sb", "2n", 0.301, 0.5, 0.9289], ["Sb", "2n", 0.3177, 0.5, 0.4239]]}}, "values": {"formation_energy_eV_per_atom": -0.063, "energy_above_hull_meV_per_atom": 85, "cohesive_energy_eV_per_atom": 3.38, "band_gap_eV": 0.0, "states_at_fermi_level_per_eV_per_atom": 0.28, "unenhanced_sommerfeld_coefficient_mJ_per_K2_per_mol_of_atoms": 0.65, "density_g_per_cm3": 8.05, "volume_Å3_per_atom": 21.38, "magnetic_order": "ferrimagnetic", "kind_of_order_is_decided_in_this_method": false, "net_moment_μB_per_formula_unit": 1.19, "formation_energy_with_spin_orbit_eV_per_atom": -0.06, "band_gap_with_spin_orbit_eV": 0.0, "states_at_fermi_level_with_spin_orbit_per_eV_per_atom": 0.28, "dimensions_of_bonding": 3, "is_polar": false, "nearest_neighbours_Å": {"Fe–Sb": 2.58, "Rh–Sb": 2.64}, "neighbours": {"Fe1 and Fe2": "6 Sb at 2.58 to 2.60 Å [octahedron, angles 83 to 97°]", "Rh": "6 Sb (4 at 2.64 and 2 at 2.65 Å) [octahedron, angles 81 to 99°]", "Sb1": "2 Fe at 2.59 Å, 1 Rh at 2.65 Å and 1 Sb at 2.90 Å", "Sb2 and Sb3": "3 Fe at 2.59 to 2.60 Å and 1 Sb at 2.90 Å", "Sb4": "1 Fe at 2.58 Å, 2 Rh at 2.64 Å and 1 Sb at 2.87 Å"}, "shortest_distances_of_other_pairs_Å": {"Fe–Fe": 3.44, "Rh–Rh": 3.44}, "lowest_mixture_of_other_formulas": [{"formula": "Sb", "share_of_atoms": 0.417}, {"formula": "RhSb3", "space_group": "Im-3", "share_of_atoms": 0.333, "formation_energy_eV_per_atom": -0.443, "structure_is_from": "the Materials Project"}, {"formula": "Fe", "share_of_atoms": 0.25}], "energy_above_that_mixture_meV_per_atom": 85}, "notes_on_the_results": {"notes": ["The magnetic order is undecided, since the lowest states are too close to rank with confidence.", "In its magnetic order, a distortion shifts atoms by up to 0.05 Å, which is averaged out in the structure that is given."]}, "run_times": {"relaxation_and_ground_state": ["The learned potential PET-OMat, first guess at the structure, which DFT may not use (12 atoms): 8 s on 4 vCPUs (AMD EPYC).", "r²SCAN single point, 3 runs (12 atoms): from 22 s (40 k-points, spin-polarised) to 23 s (32 k-points, spin-polarised) on 4 vCPUs (AMD EPYC), summing to 68 s.", "r²SCAN single point, 35 runs (spin-polarised): from 12 s (12 atoms, 192 k-points, light settings) to 2.4 min (24 atoms, 100 k-points, light settings) on 16 vCPUs (AMD EPYC), summing to 25 min.", "r²SCAN relaxation, 9 runs (spin-polarised): from 31 s (12 atoms, 160 k-points, 7 steps) to 1.9 min (24 atoms, 64 k-points, 14 steps) on 16 vCPUs (AMD EPYC), summing to 9.7 min.", "r²SCAN single point with band energies (24 atoms, 168 k-points, bands at 144 k-points, spin-polarised): 2.6 min on 16 vCPUs (AMD EPYC).", "r²SCAN single point with density of states (24 atoms, 42 k-points, 336-point k-mesh for the density of states, spin-polarised): 65 s on 16 vCPUs (AMD EPYC).", "r²SCAN+SOC single point with density of states (24 atoms, 42 k-points, 336-point k-mesh for the density of states): 3.7 min on 16 vCPUs (AMD EPYC).", "Together these used 11 vCPU-hours."]}}